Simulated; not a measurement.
{"formula": "Hf3Co2Zn", "space_group": "P4/mmm", "property": "magnetic ground state among collinear orders", "method": {"name": "r²SCAN", "program": "dft", "known_error": "On metals of V to Ni other than oxides and halides in our tests, it told rightly whether a magnet has a net moment or is an antiferromagnet in 82 of 96, made strong magnets' net moments 14% too large on average, and gave moments to 13 of 22 that have no magnetic order. Its competing phases and elements may have used any of our builds. Put on one zero, their energies agreed within 0.13 meV per atom in nine of ten, but about one magnetic run in fifty ended in another state."}, "notes": ["The moments are spins alone, and a site's is that within a sphere whose radius is about 0.4 of its atom's shortest bond.", "A label such as Hf1 counts that element's sites, in the structure's order.", "The values with spin–orbit coupling rest on a further run, with no atom moved and the spins started along c. All the others leave it out.", "r²SCAN puts the magnetic metals Cr, Fe and Co too low in energy beside many of their compounds, so one that has been made can seem unstable, most of all where that element is among its competing phases.", "Plain r²SCAN's moments in the antiferromagnetic metals that we tested were about right where the measured ones are large, but 1 to 2 μB too high where those are about 2 μB or less. Plain r²SCAN also gives moments, small or large, to many metals that have no magnetic order."], "caution": "Some of these results are doubtful; see the notes after them.", "structure": {"cell": {"a": 3.183, "c": 9.786}, "sites": [["Hf", "1a", 0, 0, 0], ["Hf", "2g", 0, 0, 0.3233], ["Co", "2h", 0.5, 0.5, 0.1644], ["Zn", "1d", 0.5, 0.5, 0.5]], "relaxed_in": "r²SCAN", "starting_structure": "a calculated one from the Alexandria database"}, "values": {"magnetic_order": "antiferromagnetic", "kind_of_order_is_decided_in_this_method": true, "net_moment_μB_per_formula_unit": 0.0, "site_moments_μB": {"Hf1": [0.19, -0.19], "Co": [1.49, -1.49]}, "with_spin_orbit": {"sizes_of_spin_moments_μB": {"Hf": {"from": 0.0, "to": 0.19}, "Co": 1.49}}, "without_it_on_the_same_k_points": {"sizes_of_spin_moments_μB": {"Hf": {"from": 0.0, "to": 0.2}, "Co": 1.49}}, "list_of_orders": [{"order": "the ground state's order (spins opposed in none of the Co–Co pairs at 3.19 Å, none at 3.21 Å and all at 6.54 Å)", "energy_meV_per_magnetic_atom": -2.7}, {"order": "parallel spins", "energy_meV_per_magnetic_atom": 0}, {"order": "spins opposed in 1/4 of the Co–Co pairs at 3.19 Å, none at 3.21 Å and none at 6.54 Å", "energy_meV_per_magnetic_atom": 35}, {"order": "spins opposed in half of the Co–Co pairs at 3.19 Å, none at 3.21 Å and none at 6.54 Å", "energy_meV_per_magnetic_atom": 66}, {"order": "spins opposed in all of the Co–Co pairs at 3.19 Å, none at 3.21 Å and all at 6.54 Å", "energy_meV_per_magnetic_atom": 90}]}, "ground_state": {"method": "r²SCAN", "program": "dft", "energy_above_hull_meV_per_atom": 15}, "notes_on_the_results": {"notes": ["By their coarse meshes of k-points, the list's energies can be several meV off.", "Spins are parallel out to 6.37 Å, and opposed in all of the Co–Co pairs at 6.57 Å and in none at 7.12 Å. The spins form (001) layers 3.2 to 6.6 Å apart, two up and two down.", "This is the lowest state found from 14 collinear starts. The list's distances and energies, per Co, are from rougher runs with fewer k-points, on the structure relaxed from parallel spins. With the two compared states relaxed and with the full k-points, this state lies 4.1 meV per Co below parallel spins. The list leaves out further states, from +66 up."]}}